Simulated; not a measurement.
{"formula": "RbNaAg2Se2", "space_group": "P-3m1", "property": "relaxed structure and formation energy", "method": {"name": "r²SCAN+rVV10", "program": "dft"}, "notes": ["A learned potential took the relaxation's first steps, and DFT finished it. No distortion of lower symmetry was looked for, except any that an order of spins or orbitals brings, so the crystal may be unstable against one.", "The hull is built from a list of measured and predicted phases of these elements, in the same method. Most of those were relaxed by a learned potential and then loosely by DFT, which in a few left the potential's cell as it was.", "In our tests the cohesive energies of 22 transition metals missed by 0.4 eV per atom on average, and a compound carries its elements' errors in proportion.", "The formation energy is relative to bcc Rb, bcc Na, fcc Ag and trigonal Se.", "Our list of phases has no other structure of this formula, so none was compared.", "r²SCAN+rVV10 puts Cu's and Ag's filled d levels too high, so such a compound's gap is typically 0.6 to 1.1 eV too narrow, and can close."], "caution": "Some of these results are doubtful; see the notes after them.", "structure": {"cell": {"a": 4.544, "c": 8.319}, "sites": [["Rb", "1a", 0, 0, 0], ["Na", "1b", 0, 0, 0.5], ["Ag", "2d", "1/3", "2/3", 0.3127], ["Se", "2d", "1/3", "2/3", 0.7159]], "relaxed_in": "r²SCAN+rVV10", "before_relaxation": {"source": "a calculated one from the Alexandria database", "space_group": "P-3m1", "cell": {"a": 4.577, "c": 8.828}, "sites": [["Rb", "1a", 0, 0, 0], ["Na", "1b", 0, 0, 0.5], ["Ag", "2d", "1/3", "2/3", 0.3028], ["Se", "2d", "1/3", "2/3", 0.7183]]}}, "values": {"formation_energy_eV_per_atom": -0.751, "energy_above_hull_meV_per_atom": 21, "cohesive_energy_eV_per_atom": 3.04, "band_gap_eV": 0.52, "gap_is_direct": true, "least_direct_gap_eV": 0.52, "density_g_per_cm3": 5.38, "volume_Å3_per_atom": 24.8, "magnetic_order": "none", "dimensions_of_bonding": 3, "is_polar": false, "nearest_neighbours_Å": {"Ag–Se": 2.63, "Na–Ag": 3.05, "Rb–Se": 3.53}, "neighbours": {"Rb": "6 Se at 3.53 Å [RbSe₆ octahedron, angles 80 to 100°]", "Na": "6 Ag at 3.05 Å and 6 Se at 3.18 Å [NaSe₆ octahedron]", "Ag": "4 Se (3 at 2.63 and 1 at 3.35 Å) and 3 Na at 3.05 Å [AgSe₄, with angles of 95 and 119°]", "Se": "4 Ag (3 at 2.63 and 1 at 3.35 Å), 3 Na at 3.18 Å and 3 Rb at 3.53 Å"}, "shortest_distances_of_other_pairs_Å": {"Rb–Ag": 3.69}, "lowest_mixture_of_other_formulas": [{"formula": "Rb2Ag4Se3", "space_group": "C2/m", "share_of_atoms": 0.75, "formation_energy_eV_per_atom": -0.612, "structure_is_by_analogy": true}, {"formula": "Na2Se", "space_group": "Fm-3m", "share_of_atoms": 0.25, "formation_energy_eV_per_atom": -1.253, "structure_is_from": "the Materials Project"}], "energy_above_that_mixture_meV_per_atom": 21}, "notes_on_the_results": {"notes": ["With a gap as narrow as this crystal's, r²SCAN+rVV10 can put the wrong valley lowest, as it does in Ge.", "Through its 6 Se, Na shares faces with 6 Ag, edges with 6 Na, and corners with 6 Ag. Through its 4 Se, Ag shares faces with 3 Na, edges with 3 Ag, and corners with 3 Na and 6 Ag (Ag–Se–Ag 119°). That count leaves out Rb.", "No moments survive from a start with parallel spins.", "The band gap is direct, at Γ."], "on_the_method": {"known_error": "On compounds with a large volume per atom in our tests, it missed measured formation enthalpies by 0.06 eV per atom and volumes by 1.7% on average. Its competing phases and elements may have used any of our builds. Put on one zero, their energies agreed within 0.13 meV per atom in nine of ten, but about one magnetic run in fifty ended in another state."}}, "run_times": {"relaxation_and_ground_state": ["The learned potential PET-MAD, first guess at the structure, which DFT may not use (6 atoms): 15 s on 4 vCPUs (AMD EPYC).", "r²SCAN+rVV10 single point, 3 runs (6 atoms): from 12 s (320 k-points) to 13 s (384 k-points) on 4 vCPUs (Intel Xeon), summing to 38 s.", "r²SCAN+rVV10 relaxation (6 atoms, 196 k-points, 6 steps): 18 s on 4 vCPUs (Intel Xeon).", "r²SCAN+rVV10 single point with band energies, 2 runs (6 atoms, 196 k-points): 8 s (bands at 13 k-points) and 17 s (bands at 117 k-points) on 4 vCPUs (Intel Xeon).", "Together these used 6.4 vCPU-minutes."]}}